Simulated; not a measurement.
{"formula": "WCrMn", "space_group": "Imma", "property": "magnetic moments under pressure", "method": {"name": "r²SCAN, from cells of slightly less and more volume with the shape and atoms relaxed, at 0 K", "program": "dft", "known_error": "In our tests of r²SCAN on three strongly magnetic metals, the net moment's fall with pressure was within 12% of the measured one in two of them, but three times too small in YFe₂, and in 29 crystals whose d ln m/d ln V was 1 or more, another meta-GGA found no magnetic order in half, and typically differed by a factor of two in the rest."}, "notes": ["r²SCAN can give V, Cr or Mn moments that are too large, or that the real metal lacks, and may then make it far too soft. In one test, on ten metals in which a third or more of the atoms were of those elements and had at least 1 μB, three bulk moduli were 24 to 43% below the measured ones, and the rest within 18%.", "The values leave out spin–orbit coupling.", "The remaining notes are on the crystal's structure and ground state.", "r²SCAN puts the magnetic metals Cr, Fe and Co too low in energy beside many of their compounds, so one that has been made can seem unstable, most of all where that element is among its competing phases.", "A non-collinear magnetic order, of which none was calculated, may be lower.", "r²SCAN can give a metal moments that are too large, or that the real one lacks, and can choose the wrong order."], "caution": "The crystal's structure or ground state is in some doubt; see the notes after the results.", "structure": {"cell": {"a": 4.706, "b": 4.866, "c": 6.743}, "sites": [["W", "4e", 0, 0.25, 0.6252], ["Cr", "4c", 0.25, 0.25, 0.25], ["Mn", "4a", 0, 0, 0]], "relaxed_in": "r²SCAN", "starting_structure": "a calculated one from the Alexandria database"}, "values": {"log_moment_slope_with_log_volume": 3.93, "hydrostatic_bulk_modulus_GPa": 231}, "ground_state": {"method": "r²SCAN", "program": "dft", "energy_above_hull_meV_per_atom": 201, "magnetic_order": "antiferromagnetic"}, "notes_on_the_results": {"notes": ["With 2% less and more volume (steps of 0.02 in ln V), and the shape and atoms relaxed, in the same magnetic order, the pressure changes by +4.85 and −4.37 GPa, which is a bulk modulus of 231 GPa. Each 1% of volume changes a by 0.28%, b by 0.35% and c by 0.38%.", "The integral of the spin density's size, which is 0.91 μB per atom, changes by −7.83% when squeezed and by +7.89% when stretched, so d ln m/d ln V is 3.93.", "The remaining notes are on the crystal's structure and ground state.", "In its magnetic order, a distortion strains the crystal by up to 0.8%, which is averaged out in the structure that is given."]}, "run_times": {"this_property": ["r²SCAN relaxation in a fixed cell, 7 runs (12 atoms, 605 k-points, spin-polarised): from 52 s to 3.4 min (both of those: 3 steps) on 16 vCPUs, summing to 11 min."]}}